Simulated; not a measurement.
{"formula": "CsTlPdCl4", "space_group": "Pmmm", "property": "Bader charges", "method": {"name": "r²SCAN+rVV10, with Bader's analysis of the density", "program": "our DFT code", "known_error": "In our tests on over 100 crystals, our DFT code's and VASP's mean charges of an element differed by 0.01 e in the median, and by about 0.3 e at most, in perchlorates, where our DFT code's match a calculation with all the electrons."}, "notes": ["A Bader charge is not an oxidation state: in a salt it's usually smaller, and in an alloy it also counts how the atoms share the space.", "Our own script averages the atoms' charges, and gives any maximum of the density on a bond between two like atoms of a non-metal or metalloid to those atoms.", "The values leave out spin–orbit coupling.", "The remaining notes are on the crystal's structure and ground state.", "In our tests on compounds of Rh, Ir, Pd, Pt or Au with oxygen or a halogen, the gap in r²SCAN+rVV10 was typically 30 to 50% narrower than HSE06's, which may itself be too wide."], "structure": {"cell": {"a": 4.326, "b": 7.014, "c": 7.562}, "sites": [["Cs", "1a", 0, 0, 0], ["Tl", "1g", 0, 0.5, 0.5], ["Pd", "1d", 0.5, 0, 0.5], ["Cl", "4v", 0.5, 0.2353, 0.285]], "relaxed_in": "r²SCAN+rVV10", "starting_structure": "a calculated one from the Open Quantum Materials Database"}, "values": {"mean_charges_e": {"Cs": 0.87, "Tl": 0.76, "Pd": 0.65, "Cl": -0.57}, "mean_basin_volumes_Å3": {"Cs": 36.1, "Tl": 30.8, "Pd": 22.1, "Cl": 30.1}}, "ground_state": {"method": "r²SCAN+rVV10", "program": "our DFT code", "energy_above_hull_meV_per_atom": 26, "magnetic_order": "none"}, "notes_on_the_results": {"notes": ["The basins leave out 9% of the cell, where the density is under 0.001 electrons per bohr³."]}, "run_times": {"this_property": ["Our DFT code, r²SCAN+rVV10 single point with Bader charges (7 atoms, 168 k-points): 22 s on 4 vCPUs (Intel Xeon)."]}}